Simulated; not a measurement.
{"formula": "Cs3Sn2GeBr9", "space_group": "P-3m1", "property": "electric field gradients and quadrupole couplings", "method": {"name": "r²SCAN+rVV10", "program": "dft", "known_error": "In our tests on 74 crystals, 83 quadrupole couplings of various elements lay typically 10% from the measured ones, and within 25% four times in five, though small ones can be far off."}, "notes": ["The gradients are for atoms at rest. Vzz is the tensor's principal value of largest size. A coupling is the size of eQVzz/h, for the isotope's tabulated quadrupole moment Q (Stone, IAEA, INDC(NDS)-0833, 2021). A site's number counts its element's sites in the structure's order.", "Spin–orbit coupling is left out, which can move the gradients at and beside Sn. In our tests it moved some heavy elements' by next to nothing, and Bi's in Bi₂Se₃ by over half.", "The remaining notes are on the crystal's structure and ground state.", "The ground state's two gaps alone don't show whether spin–orbit coupling has inverted the bands.", "With spin–orbit coupling a gap in r²SCAN+rVV10 is usually too narrow, unless the bands are inverted, so it needn't be nearer the real one than the gap without."], "caution": "The crystal's structure or ground state is in some doubt; see the notes after the results.", "values": {"sites": {"Cs1": {"Vzz_1e21_V_per_m2": -0.38, "asymmetry": 0.0, "isotope": "133Cs", "quadrupole_coupling_size_MHz": 0.032, "highest_NQR_line_MHz": 0.007}, "Cs2": {"Vzz_1e21_V_per_m2": 0.22, "asymmetry": 0.0, "isotope": "133Cs", "quadrupole_coupling_size_MHz": 0.018, "highest_NQR_line_MHz": 0.004}, "Sn": {"Vzz_1e21_V_per_m2": -0.091, "asymmetry": 0.0}, "Ge": {"Vzz_1e21_V_per_m2": -0.042, "asymmetry": 0.0, "isotope": "73Ge", "quadrupole_coupling_size_MHz": 0.201, "highest_NQR_line_MHz": 0.034}, "Br1": {"Vzz_1e21_V_per_m2": 23.9, "asymmetry": 0.01, "Vzz_axis": "towards a neighbouring Sn", "isotope": "79Br", "quadrupole_coupling_size_MHz": 179, "highest_NQR_line_MHz": 89.3}, "Br2": {"Vzz_1e21_V_per_m2": 26.0, "asymmetry": 0.0, "Vzz_axis": "along its bonds to Ge and Sn", "isotope": "79Br", "quadrupole_coupling_size_MHz": 194, "highest_NQR_line_MHz": 96.9}}}, "structure": {"cell": {"a": 8.024, "c": 9.83}, "sites": [["Cs", "1a", 0, 0, 0], ["Cs", "2d", "1/3", "2/3", 0.3359], ["Sn", "2d", "1/3", "2/3", 0.8261], ["Ge", "1b", 0, 0, 0.5], ["Br", "3e", 0.5, 0, 0], ["Br", "6i", 0.1617, 0.8383, 0.6609]], "relaxed_in": "r²SCAN+rVV10", "starting_structure": "a calculated one from the Alexandria database"}, "ground_state": {"method": "r²SCAN+rVV10", "program": "dft", "energy_above_hull_meV_per_atom": 15, "magnetic_order": "none"}, "notes_on_the_results": {"notes": ["By Löwdin's projections, Br1's p orbital along the axis of Vzz holds 1.62 electrons, and the two across it 1.88 each on average; Br2's p orbital along the axis of Vzz holds 1.60 electrons, and the two across it 1.88 each on average. These counts move charge from anions to cations, so they compare only between sites with like neighbours, and to about 0.03 electron. In our tests such counts followed large changes of a gradient, but not always those of about 10%.", "The remaining notes are on the crystal's structure and ground state.", "In r²SCAN+rVV10, a gap as narrow as this crystal's is often half the real one, or less."]}, "run_times": {"this_property": ["r²SCAN+rVV10 single point with electric field gradients (15 atoms, 100 k-points): 13 s on 16 vCPUs (Intel Xeon).", "r²SCAN+rVV10 single point (15 atoms, 100 k-points): 16 s on 16 vCPUs (Intel Xeon).", "Together these used 7.7 vCPU-minutes."]}}